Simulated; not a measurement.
{"formula": "CaAu3Ge2", "space_group": "C2/m", "property": "Mössbauer parameters", "of": {"nucleus": "197Au"}, "method": {"name": "r²SCAN", "program": "dft", "known_error": "Those of linear gold(I) were 11 to 38% too small, and those of square-planar gold(III) up to 1.9 mm/s off, most of all where the measured one is near zero."}, "notes": ["Spin–orbit coupling is left out, which can move the gradients at and beside Au. In our tests it moved some heavy elements' by next to nothing, and Bi's in Bi₂Se₃ by over half.", "The line was fitted to shifts from −1.47 to +2.45 mm/s, so one outside that range may be further off."], "values": {"sites": {"Au1": {"isomer_shift_mm_per_s": null, "quadrupole_splitting_mm_per_s": 1.65, "Vzz_1e21_V_per_m2": 14.2, "asymmetry": 0.8, "Vzz_axis": "at 88° to its shortest bond (to Ge)"}, "Au2": {"isomer_shift_mm_per_s": null, "quadrupole_splitting_mm_per_s": -1.66, "Vzz_1e21_V_per_m2": -15.6, "asymmetry": 0.09, "Vzz_axis": "towards a neighbouring Ge"}, "Au3": {"isomer_shift_mm_per_s": null, "quadrupole_splitting_mm_per_s": 1.25, "Vzz_1e21_V_per_m2": 10.9, "asymmetry": 0.72, "Vzz_axis": "towards a neighbouring Ge"}}}, "structure": {"cell": {"a": 16.114, "b": 4.502, "c": 6.836, "beta": 108.94}, "sites": [["Ca", "4i", 0.1238, 0, 0.1871], ["Au", "4i", 0.0637, 0, 0.7102], ["Au", "4i", 0.3132, 0, 0.0443], ["Au", "4i", 0.3572, 0, 0.4849], ["Ge", "4i", 0.226, 0, 0.6683], ["Ge", "4i", 0.4907, 0, 0.1922]], "relaxed_in": "r²SCAN", "starting_structure": "a calculated one from the Alexandria database"}, "ground_state": {"method": "r²SCAN", "program": "dft", "energy_above_hull_meV_per_atom": 59, "magnetic_order": "none"}, "notes_on_the_results": {"notes": ["The parameters are for atoms at rest. Velocities are for the γ ray of 77.3 keV. The splitting has the sign of eQVzz, for the ground level's tabulated quadrupole moment Q of +547 mb (Stone, IAEA, INDC(NDS)-0833, 2021). A site's number counts its element's sites in the structure's order.", "At Au1 the isomer shift comes out as +2.59 mm/s.", "At Au2 the isomer shift comes out as +2.59 mm/s.", "At Au3 the isomer shift comes out as +2.57 mm/s.", "By Löwdin's projections in the DFT code, Au1's d orbitals hold 9.65 electrons, and dxy + dx²−y² − (dxz + dyz)/2 − dz² is −0.09, with z along the axis of Vzz; Au2's d orbitals hold 9.66 electrons, and dxy + dx²−y² − (dxz + dyz)/2 − dz² is +0.07, with z along the axis of Vzz; Au3's d orbitals hold 9.61 electrons, and dxy + dx²−y² − (dxz + dyz)/2 − dz² is 0.00, with z along the axis of Vzz. These counts move charge from anions to cations, so they compare only between sites with like neighbours, and to about 0.03 electron. A positive imbalance makes Vzz more positive, but uneven p orbitals, which aren't counted, often outweigh it.", "The isomer shift is against a source in Pt, from the density at the nucleus by a straight line that is fitted to the measured shifts of 12 sites. It misses those by nearly a fifth of their range, so the shift isn't given as a value.", "The remaining notes are on the crystal's structure and ground state.", "Another structure of this formula, one from Alexandria in space group C2/m too but with its atoms arranged differently, lies 10 meV per atom below the crystal."]}, "run_times": {"this_property": ["r²SCAN single point with electric field gradients (12 atoms, 960 k-points): 76 s on 16 vCPUs (Intel Xeon).", "r²SCAN single point with electric field gradients on a coarser k-mesh as a check (12 atoms, 432 k-points): 57 s on 4 vCPUs (Intel Xeon).", "r²SCAN single point (12 atoms, 432 k-points): 25 s on 16 vCPUs (AMD EPYC).", "Together these used 31 vCPU-minutes."]}}